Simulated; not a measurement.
{"formula": "MgMnSe2", "space_group": "R-3m", "property": "magnetic ordering temperature, exchange couplings and magnons", "method": {"name": "r²SCAN fit to collinear orders' energies, with a classical Monte Carlo", "program": "The DFT code and UppASD 6.0.2", "known_error": "On insulators in our tests, it came within a quarter of the measured ordering temperature for 8 of 17, and was mostly too high."}, "notes": ["These values belong to the calculated collinear order, which may well not be the real one, and another order would have others.", "The couplings are from the energies of collinear orders, with the relaxed crystal held. 16 runs were made, in cells of up to 16 atoms. The k-meshes have 30 to 100 points.", "The Curie–Weiss temperature is much rougher than an ordering temperature, and can have the wrong sign where couplings compete.", "A coupling's neighbours are the number of such pairs that an atom of its first site has, on average.", "With the same couplings, quantum spins S would have mean-field and Curie–Weiss temperatures (S + 1)/S times as large as these classical ones.", "For Cr, Mn, Fe and Ni, r²SCAN's couplings are about 1.2 to 2.2 times too strong (judging by Alaei et al., arXiv:2504.15764). Classical spins order too low, which partly hides that in the temperature.", "The remaining notes are on the crystal's structure and ground state.", "r²SCAN can choose the wrong magnetic order, or give one to a crystal that really has none."], "caution": "Some of these results are doubtful; see the notes after them.", "structure": {"cell": {"a": 3.865, "c": 18.921}, "sites": [["Mg", "3a", 0, 0, 0], ["Mn", "3b", 0, 0, 0.5], ["Se", "6c", 0, 0, 0.2495]], "relaxed_in": "r²SCAN", "starting_structure": "a calculated one from the Alexandria database"}, "values": {"neel_temperature_K": null, "mean_field_temperature_K": null, "curie_weiss_temperature_K": -132, "model_keeps_the_order": null, "magnon_bandwidth_meV": null, "mean_spins_with_what_they_induce_μB": {"Mn": 5.0}, "chief_couplings": [{"pair": "Mn–Mn", "distance_Å": 3.87, "neighbours": 6, "spins": "67% opposed", "J_meV": -1.42}, {"pair": "Mn–Mn", "distance_Å": 6.69, "neighbours": 6, "spins": "33% opposed", "J_meV": -0.95}, {"pair": "Mn–Mn", "distance_Å": 7.73, "neighbours": 6, "spins": "67% opposed", "J_meV": -1.71}, {"pair": "Mn–Mn", "distance_Å": 7.73, "neighbours": 6, "spins": "67% opposed", "J_meV": -1.6}]}, "ground_state": {"method": "r²SCAN", "program": "dft", "energy_above_hull_meV_per_atom": 37, "magnetic_order": "antiferromagnetic"}, "notes_on_the_results": {"notes": ["They are fitted to E = −Σ J e·e over pairs of unit vectors, so a positive J favours parallel spins. There are 5 couplings, out to 7.7 Å, which take in those of longer bonds. Of the couplings, 1 is too small to tell from none, and taken as none. The fit misses the energies by 1.2 meV per spin, where those energies span 22 meV per spin. So large a misfit could hide weak couplings that matter, so the results are rough.", "All of one atom's couplings add up to: Mn +7.56 meV. In such a sum each counts as positive where it favours this order. In the model, parallel spins lie 21 meV per spin above this order, with the structure held.", "Cooled in UppASD, the model ends in a spiral or canted state, 1.2 meV per spin below this order. That gain is 23.9% of the cooled state's energy. In that state the Mn–Mn pairs at 7.73 Å that are opposed in this order have a mean cosine of −0.48, and the Mn–Mn pairs at 7.73 Å that are parallel in this order have a mean cosine of −0.01. The gain is under twice what the fit misses its own energies by, so it doesn't show which state is really lower.", "In a classical Monte Carlo (UppASD) the cooled state orders at 20 K, against 38 K in mean field. Since that state isn't the collinear order that was calculated, neither of its temperatures is given as a value.", "The remaining notes are on the crystal's structure and ground state.", "Another structure of this formula, one built by analogy with a form of MgZnSe₂, in space group Pna2_1, lies 31 meV per atom below the crystal.", "A non-collinear magnetic order, of which none was calculated, is likely to be lower.", "Without a U, the gap in r²SCAN of a compound with moments on an open d shell can be several times too narrow."]}, "run_times": {"this_property": ["r²SCAN single point, 16 runs (spin-polarised): from 10 s (8 atoms, 100 k-points) to 37 s (16 atoms, 30 k-points) on 4 vCPUs (Intel Xeon), summing to 5.7 min.", "UppASD, classical Heisenberg Monte Carlo temperature scan with the model's ground state (4 spins and 48 couplings per cell, supercells of some thousands of spins): 19 s on 16 vCPUs (Intel Xeon).", "Together these used 28 vCPU-minutes."]}}